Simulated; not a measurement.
{"formula": "SrScPt2Zn2", "space_group": "P-3m1", "property": "relaxed structure and formation energy", "method": {"name": "r²SCAN", "program": "our DFT code", "known_error": "On alloys and other crystals with few anions or none in our tests, it missed measured formation enthalpies by 0.05 eV per atom and volumes by 1.5% on average. Its competing phases and elements may have used any of our builds. Put on one zero, their energies agreed within 0.13 meV per atom in nine of ten, but about one magnetic run in fifty ended in another state."}, "notes": ["A learned potential took the relaxation's first steps, and DFT finished it. No distortion of lower symmetry was looked for, except any that an order of spins or orbitals brings, so the crystal may be unstable against one.", "The values with spin–orbit coupling rest on a further run, with no atom moved. All the others leave it out. In our tests on six compounds, our DFT code and VASP differed by 0.01 eV per atom on average in the coupling's effect on the formation energy.", "The hull is built from a list of measured and predicted phases of these elements, in the same method. Most of those were relaxed by a learned potential and then loosely by DFT, which in a few left the potential's cell as it was.", "In our tests the cohesive energies of 22 transition metals missed by 0.4 eV per atom on average, and a compound carries its elements' errors in proportion.", "The states at the Fermi level are averaged over about 0.1 eV.", "Our list of phases has no other structure of this formula, so none was compared."], "structure": {"cell": {"a": 4.384, "c": 7.398}, "sites": [["Sr", "1a", 0, 0, 0], ["Sc", "1b", 0, 0, 0.5], ["Pt", "2d", "1/3", "2/3", 0.3135], ["Zn", "2d", "1/3", "2/3", 0.6935]], "relaxed_in": "r²SCAN", "before_relaxation": {"source": "a calculated one from the Alexandria database", "space_group": "P-3m1", "cell": {"a": 4.451, "c": 7.321}, "sites": [["Sr", "1a", 0, 0, 0], ["Sc", "1b", 0, 0, 0.5], ["Pt", "2d", "1/3", "2/3", 0.3176], ["Zn", "2d", "1/3", "2/3", 0.6967]]}}, "values": {"formation_energy_eV_per_atom": -0.867, "energy_above_hull_meV_per_atom": 30, "cohesive_energy_eV_per_atom": 4.22, "band_gap_eV": 0.0, "states_at_fermi_level_per_eV_per_atom": 0.69, "unenhanced_sommerfeld_coefficient_mJ_per_K2_per_mol_of_atoms": 1.63, "density_g_per_cm3": 8.81, "volume_Å3_per_atom": 20.53, "magnetic_order": "none", "formation_energy_with_spin_orbit_eV_per_atom": -0.848, "band_gap_with_spin_orbit_eV": 0.0, "states_at_fermi_level_with_spin_orbit_per_eV_per_atom": 0.65, "dimensions_of_bonding": 3, "is_polar": false, "nearest_neighbours_Å": {"Pt–Zn": 2.53, "Sc–Pt": 2.88, "Sr–Zn": 3.4}, "neighbours": {"Sr": "6 Zn at 3.40 Å, 6 Pt at 3.43 Å and 2 Sc at 3.70 Å", "Sc": "6 Pt at 2.88 Å, 6 Zn at 2.91 Å and 2 Sr at 3.70 Å", "Pt": "4 Zn (3 at 2.53 and 1 at 2.81 Å), 3 Sc at 2.88 Å and 3 Sr at 3.43 Å", "Zn": "4 Pt (3 at 2.53 and 1 at 2.81 Å), 3 Sc at 2.91 Å and 3 Sr at 3.40 Å"}, "shortest_distances_of_other_pairs_Å": {"Pt–Pt": 3.74, "Zn–Zn": 3.82}, "lowest_mixture_of_other_formulas": [{"formula": "ScPtZn", "space_group": "Cmcm", "share_of_atoms": 0.5, "formation_energy_eV_per_atom": -1.015, "structure_is_from": "the Materials Project"}, {"formula": "SrPtZn", "space_group": "P6_3/mmc", "share_of_atoms": 0.5, "formation_energy_eV_per_atom": -0.778, "structure_is_from": "Alexandria"}], "energy_above_that_mixture_meV_per_atom": 30}, "notes_on_the_results": {"notes": ["The formation energy is relative to fcc Sr (ferromagnetic in r²SCAN, unlike the real metal; the moments lower that metal by about 8 meV per Sr atom), hcp Sc (ferromagnetic in r²SCAN, unlike the real metal; the moments lower that metal by about 40 meV per Sc atom), fcc Pt and hcp Zn.", "No lower state came from starting with parallel or opposed spins."]}, "run_times": {"relaxation_and_ground_state": ["The learned potential PET-MAD, first guess at the structure, which DFT may not use (6 atoms): 12 s on 4 vCPUs (AMD EPYC).", "Our DFT code, r²SCAN single point, 9 runs: from 6 s (6 atoms, 320 k-points, light settings) to 25 s (12 atoms, 192 k-points, spin-polarised, light settings) on 4 vCPUs (AMD EPYC), summing to 1.8 min.", "Our DFT code, r²SCAN single point, 2 runs (12 atoms, spin-polarised, light settings): 13 s (160 k-points) and 15 s (256 k-points) on 16 vCPUs (AMD EPYC).", "Our DFT code, r²SCAN relaxation (6 atoms, 375 k-points, 5 steps): 15 s on 4 vCPUs (AMD EPYC).", "Our DFT code, r²SCAN relaxation (6 atoms, 847 k-points, 5 steps): 13 s on 16 vCPUs (AMD EPYC).", "Our DFT code, r²SCAN single point with band energies (6 atoms, 450 k-points, bands at 237 k-points): 20 s on 4 vCPUs (AMD EPYC).", "Our DFT code, r²SCAN single point with density of states (6 atoms, 196 k-points, 1,568-point k-mesh for the density of states): 10 s on 4 vCPUs (AMD EPYC).", "Our DFT code, r²SCAN+SOC single point with density of states (6 atoms, 196 k-points, 1,568-point k-mesh for the density of states): 16 s on 16 vCPUs (AMD EPYC).", "Together these used 26 vCPU-minutes."]}}